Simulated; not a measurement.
{"formula": "YNbNi10", "space_group": "Pmmm", "property": "magnetocrystalline anisotropy and orbital moments", "method": {"name": "r²SCAN with spin–orbit coupling, in the projected form, by second variation, summed by tetrahedra, without the spins' canting", "program": "dft", "known_error": "On 20 ferromagnetic metals in our tests, given their measured structures and orders, it had the measured easy direction for 16 and the anisotropy constant within a factor of two for 10, but another order can reverse its sign. r²SCAN has no unique form for spins that can tilt. On 60 random magnets with small cells, in the DFT code but with smearing, older PAW data and coarser k-meshes, the spin–orbit part in its multicollinear form, which we trust less, differed from the projected form's by a median of 21%, and had the other sign for 6."}, "notes": ["The anisotropy is for 0 K, and includes the dipolar energy. We haven't tested the orbital moments against measurements.", "An element's sites are numbered as they come in the structure.", "The remaining notes are on the crystal's structure and ground state.", "r²SCAN can give a metal moments that are too large, or that the real one lacks, and can choose the wrong order."], "caution": "Some of these results are doubtful; see the notes after them.", "values": {"anisotropy_constant_MJ_per_m3": 0.0053, "anisotropy_energy_meV_per_magnetic_atom": 0.0005, "easy_axis": "c", "hard_axis": "a", "direction_is_clear_of_the_k_point_error": false, "spin_magnetisation_T": 0.25, "orbital_moments_μB": {"spins along c": {"Y": -0.004, "Ni1": 0.037, "Ni2": 0.033, "Ni3": 0.015, "Ni4": 0.022, "Ni5": 0.029}, "spins along b": {"Y": -0.003, "Ni1": 0.028, "Ni2": 0.03, "Ni3": 0.019, "Ni4": 0.018, "Ni5": 0.031}}}, "structure": {"cell": {"a": 3.921, "b": 4.714, "c": 8.191}, "sites": [["Y", "1a", 0, 0, 0], ["Nb", "1g", 0, 0.5, 0.5], ["Ni", "1d", 0.5, 0, 0.5], ["Ni", "1f", 0.5, 0.5, 0], ["Ni", "2q", 0, 0, 0.3432], ["Ni", "2r", 0, 0.5, 0.1813], ["Ni", "4v", 0.5, 0.2554, 0.2597]], "relaxed_in": "r²SCAN", "starting_structure": "a calculated one from the Alexandria database"}, "ground_state": {"method": "r²SCAN", "program": "dft", "energy_above_hull_meV_per_atom": 88, "magnetic_order": "ferromagnetic"}, "notes_on_the_results": {"notes": ["Spin–orbit coupling is added to the collinear state by second variation. In r²SCAN the spin moments within atomic spheres are Y −0.05, Nb −0.10, Ni1 0.51, Ni2 0.42, Ni3 0.30, Ni4 0.32, Ni5 0.46 μB.", "The easiest direction comes out as c. Spins along b cost 0.0005 meV per magnetic atom more, and along a, the hardest, 0.0080. The barrier between the first two is K = 0.0053 MJ/m³, to within about 0.0319 from the k-points and how they are summed. K is too near its error, so which direction is easier isn't settled.", "In meV per magnetic atom, the energy along b less that along c is made of +0.0051 from spin–orbit coupling in second variation with smearing, −0.0045 from removing the smearing and +0.0000 from the dipolar fields between the atoms (without a sample's shape). Half the change in each element's spin–orbit energy is Y −0.0001, Nb +0.0013, Ni +0.0041. That splits what two elements cause together equally between them, and would add up to the first part if second order were exact. The shares leave out what removing the smearing adds, so they are at best a rough guide to which element causes the anisotropy.", "Orbital moments are means over a site's atoms, projected on orthogonalised (Löwdin) atomic orbitals, in second variation, and positive where parallel to the atom's spin.", "The anisotropy field 2|K|/M would be 0.052 T and the hardness 0.32, but no field, magnetic hardness or energy product is given as a value, since K's sign isn't settled.", "The dipolar part is summed over the spin density of the run without spin–orbit coupling. It leaves out each atom's field on itself, taking an atom to be all the points that lie nearest to it. With touching spheres as the atoms, it would be −0.0001 meV per magnetic atom, in place of +0.0000.", "In its projected form, r²SCAN sees the spin density only along the direction that is being tested, so a tilt of the spins away from that direction has no exchange field. Symmetry lets the spins cant when they lie along some of these directions. The projected form leaves out the energy of that canting, which can exceed the whole anisotropy, and reverse its sign.", "The finest k-mesh has 2,048 points. The directions' energies are summed on it by tetrahedra, which have no smearing but converge more slowly with the k-mesh. The density, the spin and orbital moments and the elements' shares have a Gaussian smearing of 0.1 eV. The PAW data and the cutoff, of 528 eV, are the defaults of the DFT code."]}, "run_times": {"this_property": ["r²SCAN single point (12 atoms, 256 k-points, spin-polarised): 31 s on 8 vCPUs (Intel Xeon).", "NumPy and SciPy, dipolar sum over the spin density: 4 s on 8 vCPUs (Intel Xeon).", "r²SCAN single point with force-theorem magnetic anisotropy, continued from the converged state (12 atoms, 256 k-points, 2,048-point k-mesh for the non-self-consistent bands, spin-polarised): 4.4 min on 8 vCPUs (Intel Xeon).", "Together these used 40 vCPU-minutes."]}}